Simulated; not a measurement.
{"formula": "Ca3Pd2Ge4", "space_group": "C2/m", "property": "optical response and colour of a metal", "method": {"name": "r²SCAN", "program": "dft", "known_error": "In our tests on 21 metals, its reflectance near 633 nm missed the measured one by 4 percentage points in the median, but by 19 to 28 in copper, TiN and AuAl₂, and in an earlier test by 38 in VN."}, "notes": ["The spectrum is that of independent particles, without local fields or spin–orbit coupling. The free electrons' damping isn't calculated, but taken as 0.1 eV. The transitions between bands are smeared by 0.1 eV, and their lifetimes, which would smooth peaks and dips, are left out.", "A reflectance is a flat surface's at normal incidence, and the colour is that of its mirror reflection in daylight. They and ε are means over polarisations. The film is free-standing and has that mean ε, and the sunlight is AM1.5G. The sphere is far smaller than the wavelength, and a value for a range is a mean over photon energy. The dip is the lowest clear local minimum from 390 to 750 nm, and its place is only rough.", "The lowest plasmon is taken as the first energy at which ε₁ rises through zero with an ε₂ under 2, or under 5 if that zero is sharp. The strongest peak of energy loss can lie far higher. Over 8 eV ε₁ often grazes zero, so the plasmon can be many eV wide, and another zero could have counted. Its energy hasn't been tested against measurement."], "values": {"unscreened_plasma_energy_of_free_electrons_eV": 3.32, "least_unscreened_plasma_energy_over_polarisations_eV": 2.37, "polarisation_of_plasmon_and_onset": "in the direction in which the crystal conducts best", "lowest_plasmon_eV": 13.84, "interband_onset_eV": null, "reflectance_percent": {"450 nm": 48, "550 nm": 44, "633 nm": 48, "650 nm": 48}, "permittivity_at_633_nm": {"ε1": 0.24, "ε2": 14}, "dip_in_reflectance": {"wavelength_nm": 520, "reflectance_percent": 43}, "interband_ε2": {"0.5 eV": 44, "0.75 eV": 35, "1 eV": 27, "1.25 eV": 26, "1.5 eV": 17, "2 eV": 13, "3 eV": 11, "5 eV": 6.0}, "colour_CIELAB": {"L*": 73, "a*": 5, "b*": -2, "C*": 5}, "sunlight_absorbed_by_an_opaque_piece_percent": 47, "daylight_through_a_10_nm_film_percent": 34, "width_of_hyperbolic_range_eV": 0.0, "absorption_of_a_small_sphere_in_water_um2_per_um3": {"400 to 700 nm": 18, "700 to 1350 nm": 6.5}, "mean_interband_ε2_from_800_to_2500_nm": 30}, "structure": {"cell": {"a": 10.608, "b": 4.395, "c": 8.462, "beta": 106.27}, "sites": [["Ca", "2a", 0, 0, 0], ["Ca", "4i", 0.3743, 0, 0.3073], ["Pd", "4i", 0.3277, 0, 0.6615], ["Ge", "4i", 0.1, 0, 0.4208], ["Ge", "4i", 0.2809, 0, 0.9326]], "relaxed_in": "r²SCAN", "starting_structure": "a calculated one from the Alexandria database"}, "ground_state": {"method": "r²SCAN", "program": "dft", "energy_above_hull_meV_per_atom": 48, "magnetic_order": "none"}, "notes_on_the_results": {"notes": ["The free electrons' plasma energy is 3.32 eV (4.3 along b, 3.1 at 5° from a and 2.4 nearly perpendicular to the ab plane). The plasmon is given for light polarised in the direction in which the crystal conducts best. That polarisation's ε₁ first rises through zero at 2.52 eV, but with an ε₂ of 11 that is too damped to count as a plasmon. The lowest zero that is sharp, or has little loss, is the plasmon at 13.84 eV.", "For light polarised in the direction in which the crystal conducts best, the ε₂ of the transitions between bands is already over 1 at 0.3 eV, the lowest energy that is looked at, so no onset is given. A clear window, in which it stays under 1 just above the plasmon, is looked for only where the plasmon lies under 5 eV.", "At 633 nm, by axis, ε is −4.1 + 13i along b, −0.50 + 16i at 25° from a and 5.3 + 11i at 41° from c. Depending on the polarisation, the reflectance runs from 38 to 54%, a contrast of 16 points.", "The absorption of a small sphere of it in water has no strong, clear peak between 0.5 and 5 eV, but rises to 73 μm² per μm³ by 5 eV. The sphere's plasmon needs ε₁ near −3.5 and a small ε₂.", "From 3.46 eV to 5.56 eV, ε₁ is negative for one polarisation and positive for another, and that is the widest of several such stretches. But to count as hyperbolic it has to be larger in size than ε₂ in both, and no such range is 0.05 eV wide. Within that stretch it comes nearest at 4.16 eV, where ε is −2.9 + 7.6i along b and 1.9 + 6.5i nearly perpendicular to the bc plane."]}, "run_times": {"this_property": ["r²SCAN single point with independent-particle optics (9 atoms, 375 k-points, 142 bands, k·p interpolation between the k-points): 54 s on 16 vCPUs (AMD EPYC)."]}}